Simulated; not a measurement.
{"formula": "Na3ErCl6", "space_group": "P2_1/c", "property": "orbital make-up of the electronic states", "method": {"name": "r²SCAN+rVV10, with Löwdin's projections of the states", "program": "our DFT code", "known_error": "In our tests on 61 crystals, our DFT code and VASP agreed within 0.05 eV on a centre and 1 point on a share nine times in ten, but another choice of orbitals often changes a share by 10 to 60% of itself, and typically moves a centre by 0.1 eV, or by 0.3 for an early metal's d and 0.7 for a metal's p."}, "notes": ["Our DFT code projects the states on free atoms' orbitals, made orthogonal by Löwdin's method, and our own script averages over energy, so counts and shares are approximate.", "A shell's centre is the mean energy of the middle 80% of its filled states, over all its element's atoms, and its marks are the means around their 10% and 90% points. Its count includes its share of the bonds, so a formally empty shell has one too.", "Energies are from the valence-band top, and states are counted down to −17 eV. A shell may have gaps between its marks, so its centre is a mean and needn't be a level. Weight in a distant band can pull a mark far out, and the centre too.", "The shares of the highest filled and the lowest empty state are means over any states that are degenerate with them. Those within 0.3 eV can differ, since a flatter band nearby can outweigh that state.", "The rest of the states lies in shells that aren't named, such as most elements' outer s, or in no orbital, as between the atoms. Most metals' empty p shells aren't projected on, so their neighbours' counts and shares take in part of that weight.", "The d shell of Er is wide enough to take in part of the neighbours' states, so its weight in the filled states can be too high.", "The remaining notes are on the crystal's structure and ground state.", "Only estimates put some other structures of this formula higher, so one may still be lower. They rest partly on a stored DFT result in VASP's r²SCAN+rVV10, shifted by a fit to the scale of our DFT code's r²SCAN+rVV10, and partly on a structure that a learned potential relaxed, and DFT didn't.", "Er is calculated as trivalent, with its 4f electrons held in the core, so their moment and levels are left out. Its PAW file is pslibrary's, regenerated with an added f projector that was set by agreement with VASP.", "The gap in r²SCAN+rVV10 is usually too narrow, but the 4f levels that are left out, above all Pr's and Tb's, can really lie inside a wide gap, and make the real one narrower still."], "values": {"filled_shells": {"Er 5d": {"electrons_per_atom": 1.7, "centre_eV": null, "lower_mark_eV": null, "upper_mark_eV": -1.0}, "Cl 3p": {"electrons_per_atom": 5.6, "centre_eV": -1.09, "lower_mark_eV": -2.2, "upper_mark_eV": -0.2}}, "shares_within_0.3_eV_of_the_valence_band_top_percent": {"Cl 3p": 99, "the rest": 1}, "shares_within_0.3_eV_of_the_conduction_band_bottom_percent": {"Er 5d": 79, "Cl 3p": 10, "the rest": 11}, "shares_of_the_highest_filled_state_percent": {"Cl 3p": 99, "the rest": 1}, "shares_of_the_lowest_empty_state_percent": {"Er 5d": 77, "Cl 3p": 8, "the rest": 15}}, "structure": {"cell": {"a": 6.677, "b": 7.204, "c": 11.895, "beta": 123}, "sites": [["Na", "2a", 0, 0, 0], ["Na", "4e", 0.2083, 0.0887, 0.7428], ["Er", "2d", 0.5, 0, 0.5], ["Cl", "4e", 0.114, 0.1796, 0.4317], ["Cl", "4e", 0.254, 0.6934, 0.4217], ["Cl", "4e", 0.4051, 0.0604, 0.2589]], "relaxed_in": "r²SCAN+rVV10", "starting_structure": "a measured one from the Crystallography Open Database"}, "ground_state": {"method": "r²SCAN+rVV10", "program": "our DFT code", "energy_above_hull_meV_per_atom": 0, "magnetic_order_without_4f_moments": "none"}, "notes_on_the_results": {"notes": ["Part of Er 5d lies far down, among the s bands, which pull its lower mark down to −13.2 eV, and can pull its centre too, which comes out at −3.43 eV, so neither is given as a value."]}, "run_times": {"this_property": ["Our DFT code, r²SCAN+rVV10 single point with density of states (20 atoms, 48 k-points, 432-point k-mesh for the density of states): 71 s on 16 vCPUs (AMD EPYC)."]}}